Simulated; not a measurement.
{"formula": "SrPdZn2In", "space_group": "Imm2", "property": "plasma frequency and Fermi velocity", "method": {"name": "r²SCAN", "program": "The DFT code and BoltzTraP2 26.3.1", "known_error": "In our tests on 28 metals, its plasma frequencies missed the measured ones by 13% in the median and were mostly too high, most of all in the magnets Fe and FeSn, at 1.7 and 2.6 times the measured."}, "notes": ["BoltzTraP2 interpolated the bands from 787 irreducible k-points. The sums over the Fermi surface are at 300 K, without spin–orbit coupling. The plasma frequency is Drude's, unscreened. All electrons are taken to have one mean free path λ, which isn't calculated. Correlations that make electrons heavier are left out."], "structure": {"cell": {"a": 4.382, "b": 4.394, "c": 11.333}, "sites": [["Sr", "2a", 0, 0, 0], ["Pd", "2a", 0, 0, 0.3875], ["Zn", "2a", 0, 0, 0.6104], ["Zn", "2b", 0, 0.5, 0.2568], ["In", "2b", 0, 0.5, 0.7514]], "relaxed_in": "r²SCAN", "starting_structure": "a calculated one from the Alexandria database"}, "values": {"plasma_frequency_eV": 5.48, "rms_fermi_velocity_1e5_m_per_s": 6.84, "resistivity_times_mean_free_path_1e-16_ohm_m2": 12.6, "lowest_plasma_frequency_eV": 4.31, "highest_plasma_frequency_eV": 6.0, "resistivity_times_mean_free_path_along_best_axis_1e-16_ohm_m2": 10.2, "resistivity_times_mean_free_path_along_worst_axis_1e-16_ohm_m2": 22.4}, "ground_state": {"method": "r²SCAN", "program": "dft", "energy_above_hull_meV_per_atom": 88, "magnetic_order": "none"}, "notes_on_the_results": {"notes": ["The plasma frequency is 6.00 eV along b, 5.95 along a and 4.31 along c, with a root mean square of 5.48. On their own k-mesh, these sums have 0.54 states per eV and atom at the Fermi level.", "The resistivity times λ is 10.2 × 10⁻¹⁶ Ω m² along b, 10.4 along a and 22.4 along c, with a harmonic mean of 12.6."]}, "run_times": {"this_property": ["r²SCAN single point with band energies, 4 runs (5 atoms, 392 k-points): from 18 s (bands at 143 k-points) to 35 s (bands at 320 k-points) on 4 vCPUs (AMD EPYC), summing to 1.9 min.", "r²SCAN single point with band energies (5 atoms, 392 k-points, bands at 787 k-points): 18 s on 16 vCPUs (AMD EPYC).", "BoltzTraP2, band interpolation and Boltzmann transport, 3 runs (5 atoms, 5 bands): from 13 s (787 irreducible k-points) to 15 s (322 irreducible k-points) on 4 vCPUs (AMD EPYC), summing to 42 s.", "Together these used 15 vCPU-minutes."]}}